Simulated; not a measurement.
{"formula": "MgAl2O4", "space_group": "Fd-3m", "property": "relaxed structure and ground state", "method": {"name": "revPBE", "program": "dft", "in_general": "The crystal is relaxed with density functional theory in a plane-wave PAW code, using revPBE, a GGA functional, with spin. DFT starts from a learned potential's guess (PET-MAD or PET-OMat) where that lies near the starting structure, and from the starting structure too where the guess goes far. A few collinear magnetic orders are tried wherever a moment survives, and the relaxation keeps the starting symmetry unless such an order lowers it. All this is at 0 K, for perfectly ordered crystals, without zero-point energy, spin–orbit coupling, a Hubbard U or long-range dispersion forces."}, "values": {"volume_Å3_per_atom": 9.92, "density_g_per_cm3": 3.4, "formation_energy_eV_per_atom": -2.789, "band_gap_eV": 5.06, "least_direct_gap_eV": 5.07, "magnetic_order": "none"}, "structure": {"origin_choice": 2, "cell": {"a": 8.219}, "sites": [["Mg", "8a", 0.125, 0.125, 0.125], ["Al", "16d", 0.5, 0.5, 0.5], ["O", "32e", 0.2636, 0.2636, 0.2636]], "relaxed_in": "revPBE", "starting_structure": "a measured one from the Crystallography Open Database", "before_relaxation": {"space_group": "Fd-3m", "origin_choice": 2, "cell": {"a": 8.09}, "sites": [["Mg", "8a", 0.125, 0.125, 0.125], ["Al", "16d", 0.5, 0.5, 0.5], ["O", "32e", 0.2633, 0.2633, 0.2633]]}}, "measured": ["Measured at an unlisted temperature: a = 8.090 Å (Finger et al., Physics and Chemistry of Minerals, 1986; COD 9005807). The relaxed volume is 4.9% larger. In the measured cell, the relaxed fractional coordinates put every atom within 0.01 Å of its measured place."], "notes_on_the_results": {"notes": ["Relaxed MgAl₂O₄: space group Fd-3m, 14 atoms in the primitive cell, 9.92 Å³ per atom, 3.40 g/cm³", "Neighbours: Mg has 4 O at 1.97 Å [MgO₄ tetrahedron]. Al has 6 O at 1.95 Å [AlO₆ octahedron, angles 83 to 97°]. O has 3 Al at 1.95 Å and 1 Mg at 1.97 Å. The shortest Al–Al distance is 2.91 Å, Mg–Al 3.41 Å and Mg–Mg 3.56 Å.", "Formation energy: −2.789 eV per atom, from hcp Mg (space group P6_3/mmc), fcc Al (space group Fm-3m) and O₂ molecules.", "Magnetism: no moments survive from a start with parallel spins.", "Band gap (revPBE): 5.06 eV, indirect, from a point near k = (0.24, 0.24, 0.05) to Γ. At their nearest, the two edges' k-points lie 0.26 Å⁻¹ apart. The least direct gap is 5.07 eV, at Γ. Here k is in the reciprocal axes of the conventional cell."]}, "run_times": {"this_calculation": ["revPBE single point, 2 runs (14 atoms): 2 s (7×7×7 k-mesh) and 3 s (4×4×4 k-mesh, spin-polarised) on 4 vCPUs (Intel Xeon).", "revPBE relaxation (14 atoms, 4×4×4 k-mesh, 5 steps): 6 s on 4 vCPUs (Intel Xeon).", "revPBE single point with band energies, 2 runs (14 atoms, 4×4×4 k-mesh): 2 s (bands at 9 k-points) and 10 s (bands at 33 k-points) on 4 vCPUs (Intel Xeon).", "Together these used 92 vCPU-seconds."]}}